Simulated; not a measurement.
{"formula": "Ag2Sn3Br8", "space_group": "C2/m", "property": "electric field gradients and quadrupole couplings", "method": {"name": "r²SCAN+rVV10", "program": "dft", "known_error": "In our tests on 74 crystals, 83 quadrupole couplings of various elements lay typically 10% from the measured ones, and within 25% four times in five, though small ones can be far off."}, "notes": ["The gradients are for atoms at rest. Vzz is the tensor's principal value of largest size. A coupling is the size of eQVzz/h, for the isotope's tabulated quadrupole moment Q (Stone, IAEA, INDC(NDS)-0833, 2021). A site's number counts its element's sites in the structure's order.", "Spin–orbit coupling is left out, which can move the gradients at and beside Sn. In our tests it moved some heavy elements' by next to nothing, and Bi's in Bi₂Se₃ by over half.", "The remaining notes are on the crystal's structure and ground state.", "r²SCAN+rVV10 puts Cu's and Ag's filled d levels too high, so such a compound's gap is typically 1 to 2 eV too narrow, and can close."], "caution": "Some of these results are doubtful; see the notes after them.", "structure": {"cell": {"a": 13.514, "b": 8.687, "c": 7.624, "beta": 112.44}, "sites": [["Ag", "4i", 0.3815, 0, 0.9337], ["Sn", "2a", 0, 0, 0], ["Sn", "4h", 0, 0.2507, 0.5], ["Br", "4i", 0.1389, 0, 0.7713], ["Br", "4i", 0.3685, 0, 0.2711], ["Br", "8j", 0.1283, 0.2449, 0.26]], "relaxed_in": "r²SCAN+rVV10", "starting_structure": "a calculated one from the Alexandria database"}, "values": {"sites": {"Ag": {"Vzz_1e21_V_per_m2": 9.89, "asymmetry": 0.09}, "Sn1": {"Vzz_1e21_V_per_m2": 2.52, "asymmetry": 0.2}, "Sn2": {"Vzz_1e21_V_per_m2": 2.65, "asymmetry": 0.45}, "Br1": {"Vzz_1e21_V_per_m2": 4.83, "asymmetry": 0.41, "Vzz_axis": "towards a neighbouring Ag", "isotope": "79Br", "quadrupole_coupling_size_MHz": 36.1, "highest_NQR_line_MHz": 18.5}, "Br2": {"Vzz_1e21_V_per_m2": -11.8, "asymmetry": 0.54, "Vzz_axis": "along a", "isotope": "79Br", "quadrupole_coupling_size_MHz": 88.2, "highest_NQR_line_MHz": 46.2}, "Br3": {"Vzz_1e21_V_per_m2": -11.5, "asymmetry": 0.91, "Vzz_axis": "at 71° to its shortest bond (to Ag)", "isotope": "79Br", "quadrupole_coupling_size_MHz": 85.9, "highest_NQR_line_MHz": 48.5}}}, "ground_state": {"method": "r²SCAN+rVV10", "program": "dft", "energy_above_hull_meV_per_atom": 51, "magnetic_order": "none"}, "notes_on_the_results": {"notes": ["By Löwdin's projections, Br1's p orbital along the axis of Vzz holds 1.79 electrons, and the two across it 1.80 each on average; Br2's p orbital along the axis of Vzz holds 1.87 electrons, and the two across it 1.75 each on average; Br3's p orbital along the axis of Vzz holds 1.88 electrons, and the two across it 1.76 each on average. These counts move charge from anions to cations, so they compare only between sites with like neighbours, and to about 0.03 electron. In our tests an imbalance of under 0.2 electron followed the gradient poorly.", "Where the asymmetry is near 1, Vzz's sign and axis say little."]}, "run_times": {"this_property": ["r²SCAN+rVV10 single point with electric field gradients (13 atoms, 105 k-points): 22 s on 16 vCPUs (Intel Xeon).", "r²SCAN+rVV10 single point (13 atoms, 105 k-points): 21 s on 16 vCPUs (Intel Xeon).", "Together these used 11 vCPU-minutes."]}}